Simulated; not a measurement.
{"material": "amorphous As₄₅Se₅₅", "nominal_atomic_percent": {"As": 45.0, "Se": 55.0}, "how_its_cells_were_made": "A learned potential (a NEP) cooled 6 melts of about 100 atoms (starting temperature 1200 K) at 0.7 K/ps, under 0.3 GPa, and another, PET-MAD, annealed them. VASP, in r²SCAN+rVV10 without spin, then relaxed each glass's atoms and volume at 0 K. The melts were cooled under a load, which was chosen to bring six trial glasses near their measured densities. So fast a quench leaves more disorder than a real glass has, and the composition may really crystallise or unmix.", "cells": 6, "density": {"method": "The volume that VASP's r²SCAN+rVV10 gave after the learned potential's quench.", "known_error": "It was about 4% under the measured density in 32 chalcogenide glasses and films.", "g_per_cm3": 4.42}, "thermal_conductivity": {"method": "Calculated by the harmonic theory of Allen and Feldman, in r²SCAN+rVV10 without spin, by our plane-wave PAW DFT code. That relaxed each cell's atoms again at its volume, to 0.003 eV/Å, and found its force constants by perturbation theory, at 300 eV and Γ. They were interpolated to 4×4×4 wavevectors, with the long-ranged forces of the Born charges. A mode's diffusivity sums its couplings to the others by the heat flux, and we gave that sum's delta function a Gaussian's standard deviation of 0.38 to 0.4 meV, which is four spacings of the lower half of the modes. The modes have Bose–Einstein statistics, and the structure is frozen at every temperature. Anharmonicity, the long free paths of sound waves, any electrons' heat and a film's interfaces are left out.", "known_error": "It usually reads low, and it failed its check on changes. For about 35 chalcogenide glasses and films at room temperature, it gave a median of about 0.75 of the measured value, and 0.6 to 1.15 for eight in ten. Most bulk selenides read about 0.7, as did Ge₂Sb₂Te₅, the best-measured film, while one laboratory's films and two Te-rich glasses mostly read high. It followed the changes among bulk Ge–Ga–Se glasses, but among like tellurides it did worse than assuming none. Other temperatures are unchecked, and many such glasses soften or crystallise below 600 K.", "numerical_tests": "In tests on about ten chalcogenide cells, another k-point moved the value at 300 K by up to 4%, and the recommended 500 eV by about 1% at most. Leaving out the Born charges' forces lowered it by 2 to 6%. VASP's force constants, with our own sum, gave 7% more in one cell. Twice the atoms moved GeSe₂'s by −1 ± 3%.", "cautions": ["Some of these results are doubtful; see the notes after them."], "at_300_k_w_per_m_k": 0.154, "its_standard_error_over_the_cells": 0.003, "by_cell_at_300_k_w_per_m_k": {"1": 0.164, "2": 0.158, "3": 0.147, "4": 0.149, "5": 0.151, "6": 0.153}, "thermal_diffusivity_at_300_k_mm2_per_s": 0.113, "by_temperature_w_per_m_k": {"100 K": 0.136, "150 K": 0.146, "200 K": 0.15, "250 K": 0.152, "300 K": 0.154, "400 K": 0.155, "500 K": 0.155, "600 K": 0.156}, "notes_on_the_results": {"cautions": ["In cells 3 and 5, some interpolated modes away from Γ are imaginary, and are left out."]}}, "minimum_thermal_conductivity": {"method": "Cahill and Pohl's formula, for comparison, with the speeds of sound from Voigt's averages of VASP's r²SCAN+rVV10 elastic constants. For those a learned potential proposed how the ions follow a strain.", "known_error": "It reads high. For about 35 chalcogenides, the value at 300 K was a median 1.3 times the measured one, and 1.1 to 2.1 for eight in ten. Such cells' Young's moduli average about 14% under the measured ones, so the speeds are probably a little low.", "longitudinal_and_transverse_speeds_km_per_s": [2.19, 1.15], "at_300_k_w_per_m_k": 0.26, "at_high_temperature_w_per_m_k": 0.26}, "thermodynamics": {"method": "Our harmonic sums over the same r²SCAN+rVV10 modes of our DFT code, at constant volume.", "known_error": "They weren't checked against measurements. They leave out anharmonicity, expansion, the glass transition and the configurational entropy.", "heat_capacity_j_per_g_k": {"100 K": 0.225, "150 K": 0.269, "200 K": 0.29, "250 K": 0.301, "300 K": 0.307, "400 K": 0.314, "500 K": 0.317, "600 K": 0.319}, "vibrational_entropy_at_300_k_j_per_k_and_mole_of_atoms": 41.7, "zero_point_energy_mev_per_atom": 26.3}, "vibrations": {"method": "Our sums over the same harmonic r²SCAN+rVV10 modes and Allen–Feldman diffusivities of our DFT code, with the cells pooled. A participation ratio is 1 where all atoms share a mode's energy equally.", "known_error": "They weren't checked against measurements. In four cells of various glasses, VASP's wavenumbers agreed within about 5 cm⁻¹ (root mean square). So small a cell describes the lowest band poorly, and overstates a localised mode's participation ratio.", "columns": ["per cent of the modes", "their mean diffusivity in mm²/s", "per cent of the conductivity at 300 K", "their mean participation ratio at Γ", "per cent of the infrared intensity at Γ, by the Born charges of every cell"], "by_wavenumber_per_cm": {"0 to 20": [3.1, 0.422, 12.0, 0.43, 0.2], "20 to 40": [9.0, 0.281, 23.5, 0.5, 1.0], "40 to 60": [10.6, 0.199, 19.5, 0.46, 2.1], "60 to 80": [10.5, 0.147, 14.3, 0.45, 2.9], "80 to 100": [9.7, 0.11, 9.8, 0.43, 3.8], "100 to 120": [8.1, 0.082, 6.1, 0.36, 3.3], "120 to 140": [5.8, 0.046, 2.4, 0.26, 1.7], "140 to 160": [2.7, 0.016, 0.4, 0.11, 1.9], "160 to 180": [0.5, 0.014, 0.1, 0.05, 1.8], "180 to 200": [2.6, 0.026, 0.6, 0.09, 17.1], "200 to 220": [7.4, 0.044, 2.8, 0.2, 29.1], "220 to 240": [10.3, 0.041, 3.5, 0.24, 17.0], "240 to 260": [10.9, 0.035, 3.2, 0.24, 9.5], "260 to 280": [7.8, 0.029, 1.8, 0.19, 6.9], "280 to 300": [1.0, 0.009, 0.1, 0.07, 1.7], "300 to 320": [0.1, 0.0, 0.0, 0.03, 0.0]}}, "dielectric_response": {"method": "Perturbation theory in r²SCAN+rVV10 by our DFT code, on one shifted k-point, with the ions' part from the harmonic modes at Γ. One soft mode can dominate that part in a cell, so these are medians over every cell.", "known_error": "These weren't checked against measurements, and defect levels in a quenched cell's gap can inflate them. In 99 chalcogenide cells the electronic constant was a median 6% above that of a method in VASP, and the static one 9%. In cells 3, 4, 5 and 6, the program warned that the k-points may be too few for this response.", "electronic_dielectric_constant": 8.81, "static_dielectric_constant": 13.3, "mean_born_charges_e": {"As": 1.47, "Se": -1.21}}, "run_times": ["r²SCAN+rVV10 relaxation, perturbation theory with a field and Allen–Feldman sums in our DFT code, 6 runs (98 to 102 atoms): 957 to 1,302 s each on 16 vCPUs (AMD EPYC)."]}